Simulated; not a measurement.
{"formula": "KH2AsO4", "space_group": "I-42d", "property": "band gap", "method": {"name": "HSE06, without phonons or spin–orbit coupling, but for the values that name the coupling", "program": "dft"}, "notes": ["HSE06's band edges were sought on its k-mesh, at points where the ground state's bands lie at or near their edges, and where its own levels pointed to a narrower gap. So a place that symmetry doesn't fix is usually taken from those bands, and is only rough.", "Coordinates of k are in the reciprocal axes of the conventional cell."], "caution": "The crystal's structure or ground state is in some doubt; see the notes after the results.", "structure": {"cell": {"a": 7.585, "c": 7.111}, "sites": [["K", "4a", 0, 0, 0], ["H", "8d", 0.3442, 0.25, 0.125], ["As", "4b", 0, 0, 0.5], ["O", "16e", 0.0915, 0.6585, 0.8865]], "relaxed_in": "r²SCAN", "starting_structure": "a calculated one from the Materials Project"}, "values": {"band_gap_eV": 6.35, "gap_type": "indirect", "valence_top_at": "near k = (0.33, 0.33, 0)", "conduction_bottom_at": "Γ", "least_direct_gap_eV": 6.39, "least_direct_gap_at": "Γ", "band_gap_with_spin_orbit_eV": 6.35}, "ground_state": {"method": "r²SCAN", "program": "dft", "energy_above_hull_meV_per_atom": 11, "band_gap_eV": 5.12, "magnetic_order": "none"}, "notes_on_the_results": {"notes": ["Spin–orbit coupling doesn't change the gap in r²SCAN on this structure, and so is taken not to change HSE06's.", "The remaining notes are on the crystal's structure and ground state.", "The crystal lies 11 meV per atom above another structure of this formula, one from the Materials Project in space group Fdd2."], "on_the_method": {"known_error": "In our tests on 19 crystals other than halides to which it gave over 6 eV, HSE06 missed the measured gap, mostly an edge of absorption, by 0.65 eV on average, and was usually too narrow."}}, "run_times": {"this_property": ["HSE06 single point with band energies (16 atoms, 3×3×3 k-mesh, bands at 5 k-points): 19 s on 16 vCPUs (Intel Xeon).", "r²SCAN+SOC single point with band energies (16 atoms, 45 k-points, with a search for the band edges over many further k-points): 14 s on 16 vCPUs (AMD EPYC).", "Together these used 8.8 vCPU-minutes.", "Of these, the runs added for a study of the band edges with spin–orbit coupling (methods run: r²SCAN+SOC) used 3.7 vCPU-minutes.", "A calculation may also rest on runs that weren't added for it."]}}